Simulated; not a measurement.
{"formula": "C26H24MnN6O2S2", "space_group": "P-1", "property": "relaxed structure and formation energy", "method": {"name": "r²SCAN+rVV10", "program": "dft", "known_error": "On molecular and organic crystals with hydrogen in our tests, none with a Hubbard U, it put 14 formation energies 0.1 eV per atom below their measured enthalpies, and made volumes 5% too small, on average. Its competing phases and elements may have used one too. Put on one zero, their energies agreed within 0.13 meV per atom in nine of ten, but about one magnetic run in fifty ended in another state."}, "notes": ["The hull is built from a list of measured and predicted phases of these elements, in the same method. Most of those were relaxed by a learned potential and then loosely by DFT, which in a few left the potential's cell as it was.", "In our tests the cohesive energies of 22 transition metals missed by 0.4 eV per atom on average, and a compound carries its elements' errors in proportion.", "The formation energy leaves out zero-point energy, which matters with so much hydrogen.", "An organic compound can lie far above the hull and still keep, since its bonds change only over high barriers.", "The groups are judged by their atoms' distances, and leave out bonds to metals.", "A label such as N1 counts that element's sites, in the structure's order.", "Our list of phases has no other structure of this formula, so none was compared.", "Its gap is called direct or indirect in the zone of the magnetic cell, which is twice as large as the crystal's primitive cell and folds its bands.", "Without a U, the gap in r²SCAN+rVV10 of a compound with moments on an open d shell can be several times too narrow.", "r²SCAN+rVV10 can choose the wrong magnetic order, or give one to a crystal that really has none."], "values": {"formation_energy_eV_per_atom": -0.1, "energy_above_hull_meV_per_atom": 207, "cohesive_energy_eV_per_atom": 5.03, "band_gap_eV": 1.84, "gap_is_direct": true, "least_direct_gap_eV": 1.84, "density_g_per_cm3": 1.6, "volume_Å3_per_atom": 9.72, "magnetic_order": "antiferromagnetic", "kind_of_order_is_decided_in_this_method": true, "net_moment_μB_per_formula_unit": 0.0, "covalent_groups_of_non_metals_per_formula_unit": {"C12H12N2O": 2, "CNS": 2}, "dimensions_of_bonding": 1, "is_polar": false, "nearest_neighbours_Å": {"H–C": 1.08, "N–C": 1.18, "C–O": 1.22, "C–C": 1.37, "C–S": 1.62, "N–Mn": 2.14}, "neighbours": {"N1": "2 C at 1.32 and 1.38 Å (106° apart) and 1 Mn at 2.20 Å", "N2": "3 C (1 at 1.35, 1 at 1.37 and 1 at 1.46 Å)", "N3": "1 C at 1.18 Å and 1 Mn at 2.14 Å (C–N–Mn 149°)", "H1, H2, H3, H4, H5, H6, H7, H8, H9, H10, H11 and H12": "1 C at 1.08 to 1.10 Å", "Mn": "4 N (2 at 2.14 and 2 at 2.20 Å) and 2 S at 2.73 Å [MnN₄S₂ octahedron]", "C1": "2 H at 1.09 and 1.10 Å (105° apart) and 2 C at 1.51 and 1.52 Å (C–C–C 111°)", "C2, C5, C6, C11 and C12": "1 H at 1.08 to 1.09 Å and 2 C at 1.38 to 1.40 Å (C–C–C 120°)", "C3": "3 C (2 at 1.40 and 1 at 1.48 Å)", "C4": "1 H at 1.08 Å and 2 N at 1.32 and 1.35 Å (N–C–N 111°)", "C7": "2 H at 1.09 Å (108° apart), 1 N at 1.46 Å and 1 C at 1.52 Å (N–C–C 112°)", "C8 and C10": "1 H at 1.08 Å, 1 C at 1.37 Å and 1 N at 1.37 to 1.38 Å (C–C–N 106 to 110°)", "C9": "1 O at 1.22 Å and 2 C at 1.48 and 1.51 Å", "C13": "1 N at 1.18 Å and 1 S at 1.62 Å (N–C–S 179°)", "O": "1 C at 1.22 Å", "S": "1 C at 1.62 Å and 1 Mn at 2.73 Å (C–S–Mn 99°)"}, "lowest_mixture_of_other_formulas": [{"formula": "C", "share_of_atoms": 0.426}, {"formula": "NH3·H2O", "space_group": "Pbca", "share_of_atoms": 0.23, "formation_energy_eV_per_atom": -0.675}, {"formula": "(NH4)2S", "space_group": "Fm-3m", "share_of_atoms": 0.18, "formation_energy_eV_per_atom": -0.377, "structure_is_from": "OQMD"}, {"formula": "NH3", "space_group": "P2_13", "share_of_atoms": 0.131, "formation_energy_eV_per_atom": -0.365, "structure_is_from": "the Materials Project"}, {"formula": "MnS", "space_group": "F-43m", "share_of_atoms": 0.033, "formation_energy_eV_per_atom": -1.103, "structure_is_from": "the Materials Project"}], "energy_above_that_mixture_meV_per_atom": 207}, "structure": {"cell": {"a": 5.661, "b": 8.641, "c": 12.666, "alpha": 85.59, "beta": 84.66, "gamma": 74.27}, "sites": [["N", "2i", 0.0202, 0.7663, 0.9374], ["N", "2i", 0.0537, 0.4276, 0.1468], ["N", "2i", 0.3253, 0.8913, 0.0809], ["H", "2i", 0.049, 0.4536, 0.3599], ["H", "2i", 0.1208, 0.3624, 0.6933], ["H", "2i", 0.1324, 0.05, 0.2771], ["H", "2i", 0.1994, 0.6235, 0.1531], ["H", "2i", 0.2626, 0.2033, 0.5751], ["H", "2i", 0.3058, 0.7966, 0.7], ["H", "2i", 0.3328, 0.2089, 0.1208], ["H", "2i", 0.3018, 0.4034, 0.8566], ["H", "2i", 0.3733, 0.4385, 0.208], ["H", "2i", 0.3937, 0.6457, 0.9656], ["H", "2i", 0.4161, 0.0536, 0.4127], ["H", "2i", 0.4646, 0.6558, 0.5332], ["Mn", "1a", 0, 0, 0], ["C", "2i", 0.0667, 0.5609, 0.311], ["C", "2i", 0.064, 0.1177, 0.3474], ["C", "2i", 0.113, 0.7183, 0.4685], ["C", "2i", 0.1465, 0.279, 0.1104], ["C", "2i", 0.1372, 0.2033, 0.5153], ["C", "2i", 0.1832, 0.7977, 0.639], ["C", "2i", 0.1871, 0.5153, 0.2017], ["C", "2i", 0.1861, 0.5189, 0.8791], ["C", "2i", 0.2206, 0.6399, 0.3683], ["C", "2i", 0.2292, 0.6401, 0.9313], ["C", "2i", 0.2239, 0.1191, 0.4241], ["C", "2i", 0.2719, 0.7188, 0.5465], ["C", "2i", 0.4957, 0.9067, 0.1216], ["O", "2i", 0.4326, 0.6351, 0.3357], ["S", "2i", 0.2717, 0.0683, 0.8223]], "relaxed_in": "r²SCAN+rVV10", "before_relaxation": {"source": "a measured one from the Crystallography Open Database", "space_group": "P-1", "cell": {"a": 5.801, "b": 8.777, "c": 13.043, "alpha": 87.92, "beta": 84.78, "gamma": 74.73}, "sites": [["N", "2i", 0.0267, 0.7658, 0.936], ["N", "2i", 0.0446, 0.429, 0.1473], ["N", "2i", 0.3233, 0.9001, 0.0808], ["H", "2i", 0.0207, 0.4764, 0.3451], ["H", "2i", 0.099, 0.3559, 0.6996], ["H", "2i", 0.1351, 0.0624, 0.2916], ["H", "2i", 0.189, 0.6101, 0.1625], ["H", "2i", 0.2468, 0.211, 0.5641], ["H", "2i", 0.2642, 0.8018, 0.6847], ["H", "2i", 0.287, 0.2207, 0.12], ["H", "2i", 0.2924, 0.4224, 0.8662], ["H", "2i", 0.3366, 0.4517, 0.2101], ["H", "2i", 0.3703, 0.638, 0.9583], ["H", "2i", 0.3893, 0.0702, 0.4149], ["H", "2i", 0.4127, 0.6706, 0.5333], ["Mn", "1a", 0, 0, 0], ["C", "2i", 0.0532, 0.5673, 0.308], ["C", "2i", 0.0767, 0.1189, 0.3516], ["C", "2i", 0.0992, 0.7187, 0.4677], ["C", "2i", 0.1323, 0.282, 0.1119], ["C", "2i", 0.1421, 0.2061, 0.5152], ["C", "2i", 0.1623, 0.8017, 0.6336], ["C", "2i", 0.1757, 0.5171, 0.2026], ["C", "2i", 0.1855, 0.5203, 0.88], ["C", "2i", 0.2056, 0.6381, 0.3688], ["C", "2i", 0.227, 0.6401, 0.9308], ["C", "2i", 0.2278, 0.1233, 0.4253], ["C", "2i", 0.2505, 0.7222, 0.5435], ["C", "2i", 0.4909, 0.913, 0.1179], ["O", "2i", 0.414, 0.6273, 0.3401], ["S", "2i", 0.2762, 0.0648, 0.8279]]}}, "measured": ["Measured at an unlisted temperature: a = 5.801 Å, b = 8.777 Å, c = 13.043 Å, α = 87.92°, β = 84.78° and γ = 74.73° (Cai et al., Acta Crystallographica E, 2007; COD 2212770). The relaxed volume is 7.1% smaller. In the measured cell, the relaxed fractional coordinates put every atom but H within 0.15 Å of its measured place, and every H within 0.32 Å. A measured place of H is often rough, above all where it was found with X-rays, which hardly see H and put it too near the atom that it is bonded to."], "notes_on_the_results": {"notes": ["DFT reaches this structure both by itself and after a learned potential has taken the relaxation's first steps. No distortion of lower symmetry was looked for, except any that an order of spins or orbitals brings, so the crystal may be unstable against one.", "Its volume ends 7% smaller than in the measured structure from which it began. The calculation leaves out thermal and zero-point expansion.", "The strongest bonds, judged by their lengths, form chains, and the shortest contact between those is H–H at 2.46 Å. Between atoms other than H it is C–C at 3.26 Å.", "The formation energy is relative to N₂ molecules, H₂ molecules, antiferromagnetic δ-Mn (lower in r²SCAN+rVV10 than its usual form), graphite, O₂ molecules and orthorhombic S₈.", "The MnS in the mixture lies 13 meV per atom below its usual form, which is in space group Fm-3m (COD 9008675)."]}, "run_times": {"relaxation_and_ground_state": ["The learned potential PET-OMat, first guess at the structure, which DFT may not use (61 atoms): 70 s on 4 vCPUs (AMD EPYC).", "r²SCAN+rVV10 single point, 16 runs (spin-polarised): from 13 s (61 atoms, 24 k-points, light settings) to 28 s (122 atoms, 12 k-points, light settings) on 16 vCPUs (AMD EPYC), summing to 5.2 min.", "r²SCAN+rVV10 relaxation, 6 runs (spin-polarised): from 25 s (61 atoms, 30 k-points, 2 steps) to 2.6 min (61 atoms, 30 k-points, 19 steps) on 16 vCPUs (AMD EPYC), summing to 8.2 min.", "r²SCAN+rVV10 single point with band energies, 2 runs (122 atoms, 48 k-points, spin-polarised): 1.8 min (bands at 30 k-points) and 3.6 min (bands at 76 k-points) on 16 vCPUs (AMD EPYC).", "Together these used 5.1 vCPU-hours."]}}